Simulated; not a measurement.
{"formula": "Ca2Ag3Zn4In", "space_group": "P-4m2", "property": "relaxed structure and formation energy", "method": {"name": "r²SCAN", "program": "dft", "known_error": "On alloys and other crystals with few anions or none in our tests, it missed measured formation enthalpies by 0.05 eV per atom and volumes by 1.5% on average. Its competing phases and elements may have used any of our builds. Put on one zero, their energies agreed within 0.13 meV per atom in nine of ten, but about one magnetic run in fifty ended in another state."}, "notes": ["A learned potential took the relaxation's first steps, and DFT finished it. No distortion of lower symmetry was looked for, except any that an order of spins or orbitals brings, so the crystal may be unstable against one.", "The hull is built from a list of measured and predicted phases of these elements, in the same method. Most of those were relaxed by a learned potential and then loosely by DFT, which in a few left the potential's cell as it was.", "In our tests the cohesive energies of 22 transition metals missed by 0.4 eV per atom on average, and a compound carries its elements' errors in proportion.", "The states at the Fermi level are averaged over about 0.1 eV.", "A label such as Ag1 counts that element's sites, in the structure's order.", "The formation energy is relative to fcc Ca, fcc Ag, hcp Zn and tetragonal In.", "Our list of phases has no other structure of this formula, so none was compared."], "structure": {"cell": {"a": 4.217, "c": 11.64}, "sites": [["Ca", "2g", 0, 0.5, 0.253], ["Ag", "1a", 0, 0, 0], ["Ag", "2g", 0, 0.5, 0.6343], ["Zn", "1c", 0.5, 0.5, 0.5], ["Zn", "1d", 0, 0, 0.5], ["Zn", "2g", 0, 0.5, 0.8521], ["In", "1b", 0.5, 0.5, 0]], "relaxed_in": "r²SCAN", "before_relaxation": {"source": "a calculated one from the Alexandria database", "space_group": "P-4m2", "cell": {"a": 4.2, "c": 12.136}, "sites": [["Ca", "2g", 0, 0.5, 0.2532], ["Ag", "1a", 0, 0, 0], ["Ag", "2g", 0, 0.5, 0.6391], ["Zn", "1c", 0.5, 0.5, 0.5], ["Zn", "1d", 0, 0, 0.5], ["Zn", "2g", 0, 0.5, 0.8507], ["In", "1b", 0.5, 0.5, 0]]}}, "values": {"formation_energy_eV_per_atom": -0.222, "energy_above_hull_meV_per_atom": 74, "cohesive_energy_eV_per_atom": 2.33, "band_gap_eV": 0.0, "states_at_fermi_level_per_eV_per_atom": 0.48, "unenhanced_sommerfeld_coefficient_mJ_per_K2_per_mol_of_atoms": 1.12, "density_g_per_cm3": 6.26, "volume_Å3_per_atom": 20.7, "magnetic_order": "none", "dimensions_of_bonding": 3, "is_polar": false, "nearest_neighbours_Å": {"Ag–Zn": 2.53, "Zn–In": 2.72, "Ca–Zn": 3.22}, "neighbours": {"Ca": "8 Zn (4 at 3.22 and 4 at 3.57 Å), 6 Ag (4 at 3.26 and 2 at 3.62 Å) and 2 In at 3.62 Å", "Ag1": "4 Zn at 2.72 Å, 4 In at 2.98 Å and 4 Ca at 3.62 Å [distorted cuboctahedron]", "Ag2": "5 Zn (1 at 2.53 and 4 at 2.63 Å) and 4 Ca at 3.26 Å", "Zn1 and Zn2": "4 Ag at 2.63 Å, 4 Zn at 2.98 Å and 4 Ca at 3.57 Å [distorted cuboctahedron]", "Zn3": "3 Ag (1 at 2.53 and 2 at 2.72 Å), 2 In at 2.72 Å and 4 Ca at 3.22 Å", "In": "4 Zn at 2.72 Å, 4 Ag at 2.98 Å and 4 Ca at 3.62 Å [distorted cuboctahedron]"}, "lowest_mixture_of_other_formulas": [{"formula": "CaAg2Zn3", "space_group": "P6/mmm", "share_of_atoms": 0.8, "formation_energy_eV_per_atom": -0.238, "structure_is_from": "Alexandria"}, {"formula": "CaIn2", "space_group": "P6_3/mmc", "share_of_atoms": 0.1, "formation_energy_eV_per_atom": -0.594, "structure_is_from": "the Materials Project"}, {"formula": "CaAgIn", "space_group": "Pnma", "share_of_atoms": 0.1, "formation_energy_eV_per_atom": -0.455, "structure_is_by_analogy": true}], "energy_above_that_mixture_meV_per_atom": 74}, "notes_on_the_results": {"notes": ["No lower state came from starting with parallel spins."]}, "run_times": {"relaxation_and_ground_state": ["The learned potential PET-MAD, first guess at the structure, which DFT may not use (10 atoms): 12 s on 4 vCPUs (AMD EPYC).", "r²SCAN single point, 5 runs (10 atoms): from 8 s (144 k-points, light settings) to 22 s (144 k-points, spin-polarised, light settings) on 4 vCPUs, summing to 72 s.", "r²SCAN relaxation (10 atoms, 196 k-points, 5 steps): 18 s on 16 vCPUs (Intel Xeon).", "r²SCAN single point with band energies (10 atoms, 256 k-points, bands at 121 k-points): 31 s on 16 vCPUs (Intel Xeon).", "Together these used 19 vCPU-minutes."]}}